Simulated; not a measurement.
{"formula": "YPdCu4", "space_group": "F-43m", "property": "optical response and colour of a metal", "method": {"name": "r²SCAN", "program": "dft", "known_error": "In our tests on 21 metals, its reflectance near 633 nm missed the measured one by 4 percentage points in the median, but by 19 to 28 in copper, TiN and AuAl₂, and in an earlier test by 38 in VN."}, "notes": ["The spectrum is that of independent particles, without local fields or spin–orbit coupling. The free electrons' damping isn't calculated, but taken as 0.1 eV. The transitions between bands are smeared by 0.1 eV, and their lifetimes, which would smooth peaks and dips, are left out.", "A reflectance is a flat surface's at normal incidence, and the colour is that of its mirror reflection in daylight. They and ε are means over polarisations. The film is free-standing and has that mean ε, and the sunlight is AM1.5G. The sphere is far smaller than the wavelength, and a value for a range is a mean over photon energy. The dip is the lowest clear local minimum from 390 to 750 nm, and its place is only rough.", "r²SCAN puts the filled d bands of Cu too high, so any transitions from them begin too low, in a true metal by some tenths of an eV.", "The lowest plasmon is taken as the first energy at which ε₁ rises through zero with an ε₂ under 2, or under 5 if that zero is sharp. The strongest peak of energy loss can lie far higher. Over 8 eV ε₁ often grazes zero, so the plasmon can be many eV wide, and another zero could have counted. Its energy hasn't been tested against measurement."], "caution": "The crystal's structure or ground state is in some doubt; see the notes after the results.", "values": {"unscreened_plasma_energy_of_free_electrons_eV": 4.71, "lowest_plasmon_eV": 9.25, "interband_onset_eV": null, "reflectance_percent": {"450 nm": 56, "550 nm": 50, "633 nm": 50, "650 nm": 50}, "permittivity_at_633_nm": {"ε1": -1.1, "ε2": 15}, "dip_in_reflectance": {"wavelength_nm": 570, "reflectance_percent": 49}, "interband_ε2": {"0.5 eV": 85, "0.75 eV": 50, "1 eV": 48, "1.25 eV": 20, "1.5 eV": 13, "2 eV": 15, "3 eV": 10, "5 eV": 8.5}, "plasmonic_quality_−ε1/ε2_at_633_nm": 0.08, "colour_CIELAB": {"L*": 76, "a*": 2, "b*": -5, "C*": 5}, "sunlight_absorbed_by_an_opaque_piece_percent": 37, "daylight_through_a_10_nm_film_percent": 29, "absorption_of_a_small_sphere_in_water_um2_per_um3": {"400 to 700 nm": 19, "700 to 1350 nm": 6.4}, "mean_interband_ε2_from_800_to_2500_nm": 40}, "structure": {"cell": {"a": 7.014}, "sites": [["Y", "4a", 0, 0, 0], ["Pd", "4c", 0.25, 0.25, 0.25], ["Cu", "16e", 0.6239, 0.6239, 0.6239]], "relaxed_in": "r²SCAN", "starting_structure": "a calculated one, made by putting other elements into a structure from the Materials Project or the Crystallography Open Database and relaxing it with the learned potential PET-OMat"}, "ground_state": {"method": "r²SCAN", "program": "dft", "energy_above_hull_meV_per_atom": 0, "magnetic_order": "none"}, "notes_on_the_results": {"notes": ["The mean ε₁ first rises through zero at 3.69 eV, but with an ε₂ of 6.0 that is too damped to count as a plasmon. The lowest zero that is sharp, or has little loss, is the plasmon at 9.25 eV.", "Up to 8 eV, the mean ε₂ of the transitions between bands has local peaks of 16 at 2.6 eV and 11 at 4.6 eV. It is already over 1 at 0.3 eV, the lowest energy that is looked at, so no onset is given. A clear window, in which it stays under 1 just above the plasmon, is looked for only where the plasmon lies under 5 eV.", "Between 0.5 and 5 eV, a small sphere of it in water absorbs with its most prominent peak at 3.50 eV, where its cross-section for each volume is 55 μm² per μm³ and ε is −1.6 + 6.2i. The sphere's plasmon needs ε₁ near −3.5 and a small ε₂.", "The remaining notes are on the crystal's structure and ground state.", "Learned potentials relaxed some other structures of this formula and put them higher, and DFT didn't calculate them, so one may still be lower."]}, "run_times": {"this_property": ["r²SCAN single point with independent-particle optics (6 atoms, 9×9×9 k-mesh, 38 empty bands): 4.8 min on 4 vCPUs (AMD EPYC)."]}}